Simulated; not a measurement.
{"formula": "KTlGeSeS2", "space_group": "P-1", "property": "band gap", "method": {"name": "HSE06, without phonons or spin–orbit coupling, but for the values that name the coupling", "program": "dft", "known_error": "In our tests on 150 semiconductors to which it gave 1 to 4 eV, HSE06 missed the measured gap by 0.3 eV on average, and was up to about 1 eV too narrow in ionic ones."}, "notes": ["HSE06's band edges were sought on its k-mesh, at points where the ground state's bands lie at or near their edges, and where its own levels pointed to a narrower gap. So a place that symmetry doesn't fix is usually taken from those bands, and is only rough.", "The change that spin–orbit coupling makes to the gap is from HSE06 made self-consistent with it.", "Coordinates of k are in the reciprocal axes of the conventional cell."], "structure": {"cell": {"a": 6.705, "b": 7.328, "c": 8.501, "alpha": 88.21, "beta": 68.77, "gamma": 61.76}, "sites": [["K", "2i", 0.1039, 0.0669, 0.1862], ["Tl", "2i", 0.2783, 0.3243, 0.6124], ["Ge", "2i", 0.4255, 0.457, 0.1854], ["Se", "2i", 0.449, 0.8853, 0.7639], ["S", "2i", 0.2089, 0.6982, 0.4119], ["S", "2i", 0.2386, 0.5281, -0.0033]], "relaxed_in": "r²SCAN+rVV10", "starting_structure": "a calculated one from the Open Quantum Materials Database"}, "values": {"band_gap_eV": 2.35, "gap_type": "indirect", "valence_top_at": "zone-boundary point k = (0.5, 0.5, 0)", "conduction_bottom_at": "near k = (−0.01, 0.01, 0.27)", "least_direct_gap_eV": 2.69, "least_direct_gap_at": "zone-boundary point k = (0.5, 0.5, 0)", "band_gap_with_spin_orbit_eV": 2.31, "least_direct_gap_with_spin_orbit_eV": 2.58}, "ground_state": {"method": "r²SCAN+rVV10", "program": "dft", "energy_above_hull_meV_per_atom": 10, "band_gap_eV": 1.88, "band_gap_with_spin_orbit_eV": 1.84, "magnetic_order": "none"}, "run_times": {"this_property": ["HSE06 single point with band energies, 2 runs (12 atoms, bands at 2 k-points): 14 s (12 k-points) and 16 s (32 k-points) on 16 vCPUs (AMD EPYC).", "HSE06+SOC single point with band energies (12 atoms, 12 k-points, bands at 2 k-points): 59 s on 16 vCPUs (Intel Xeon).", "Together these used 24 vCPU-minutes."]}}